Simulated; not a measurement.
{"material": "amorphous SiO₂/largely crystalline HfO₂ with an oxide layer of 50% Mg and 50% Sc, at 10.9×10¹⁴ cations/cm²", "family": "thinner and thicker dipole layers between amorphous silica and largely crystalline hafnia", "design": {"dopant": "Sc", "codopant": "Mg", "share": 50, "cations": 12}, "added_cations_1e14_per_cm2": {"Mg": 5.44, "Sc": 5.44}, "method": "Learned potentials made this structure. NEP89 quenched the two films, and PET-MAD relaxed them, and then, with every mass set to 25 u, melted the middle of the stack at 5000 K, held it at 3200 K for 4.5 ps, cooled it to 1400 K in 9 ps and then to 100 K, and relaxed it. r²SCAN at 500 eV (PAW, Γ point, dipole correction) then relaxed it for up to 12 steps, towards 0.12 eV/Å. Atoms tagged 0 stayed where the potentials put them, and those tagged 2 moved as one body. The undoped stacks' and crystalline oxides' values were calculated beforehand in the DFT code, with the same PAW files. A threshold shift is the vacuum step of a blank, which is the same stack with a layer of HfO₂, less this stack's. The blank's layer has as many cations as this one. What HSE06 adds to the blank is taken from a blank with eight. No cell was tested for whether bonds still join the silica to the hafnia.", "check_against_measurements": "At this dose the method failed its check. With La, Al and Y, mean shifts from the blank were 0.37 V off, where predicting no shift gives 0.29, though the three came out in the measured order. From the stack with no layer, which wasn't the check's zero, they were 0.20 V off. The measured values were interpolated or scaled from other doses, and the other elements and quantities are unchecked at this one. Measured with Mg alone, in other stacks: −0.2 V (Ritzenthaler et al., ICICDT 2015) and −0.5 V (Sato et al., VLSI Symposium 2008), both at unknown doses. Measured with Sc alone, in other stacks: −0.05 V for a whole film of its oxide, with fixed charge taken out (Adachi et al., ECS Transactions 11(4), 157, 2007).", "limits": "There is no silicon channel, gate metal or fixed charge, and the layer was put at the interface by hand. The potentials have no explicit long-range electrostatics. PET-MAD's energies favour large dipoles more than r²SCAN's do, so it probably exaggerates differences between layers. The slab's free faces can set its gap. The melt's height is fixed by an assumed volume for each oxide, which the added thickness mostly repeats.", "note": "This is one small glass. Its step scatters from glass to glass by 0.6 to 1.2 V, depending on the layer, so only the mean of many is a prediction. A state's shares are as the DFT code divides it among the atoms, and another division would give other shares.", "zero_of_the_shifts": "The blank only adds HfO₂ to HfO₂, which should shift nothing, yet its vacuum step lies 0.41 ± 0.05 V from that of the stack with no layer, for an unknown cause. So the zero of these shifts is unsure by about that much, and those from the blank were mostly more negative than the measured ones.", "threshold_shift_of_all_cells_V": {"mean": -0.558, "standard_error": 0.078, "cells": 127, "mean_from_the_stack_with_no_layer": -0.146}, "r2SCAN": {"vacuum_step_hafnia_less_silica_eV": -0.959, "slab_gap_eV": 4.103, "highest_filled_state_shares": {"O": 0.93, "Si": 0.0, "Hf": 0.01, "Mg": 0.0, "Sc": 0.06}, "lowest_empty_state_shares": {"O": 0.4, "Si": 0.0, "Hf": 0.59, "Mg": 0.0, "Sc": 0.01}, "threshold_shift_V": -1.024, "largest_force_left_eV_per_angstrom": 0.108, "dopants": {"Mg": {"effective_coordination_number": 4.13, "oxygen_bond_angstrom": 1.991, "share_of_its_oxygens_on_Si": 0.43, "share_of_its_oxygens_on_Hf": 0.57}, "Sc": {"effective_coordination_number": 4.71, "oxygen_bond_angstrom": 2.065, "share_of_its_oxygens_on_Si": 0.43, "share_of_its_oxygens_on_Hf": 0.57}}, "Si_O_Si_bridges": 40, "oxygens_on_one_Si": 16, "O_O_bonds": 0}, "structure_from_the_learned_potentials": {"cell_angstrom": [10.5, 10.5, 29.0], "elements": "O Si O O O O O O O O O O O Si Si Si O O Si Si O O O O Si Si O Si Si O Si O Si O O O O Si O Si Si O O O Si O O O O O Si O O O O O O O Si O Si O Si O O Si Si Si Si O O O Hf O O Hf Hf O O O O O O O O O O O O Hf O O O Hf O Hf O O O O O O Hf O Hf O O Hf Hf Hf O O Hf O O O Hf Hf O O O O Hf O Hf Hf O Hf O Hf O Hf O O Hf Hf O O O Hf O O O Hf O Mg Sc Sc Mg O O Mg O Sc Mg O O Sc O O O Mg Sc Sc O O O O O O Mg", "tags": "011001110001000011001101111100011001001110000010100101100001111000110011111211222221112122211112112122211122112122221122112121221122211222111212111111111111111111111111111", "positions_angstrom": [[9.02, 7.674, 6.141], [6.086, 5.901, 12.04], [3.852, 5.252, 9.822], [6.569, 7.898, 8.751], [5.704, 0.952, 7.793], [1.752, 6.544, 10.975], [0.506, 1.016, 16.279], [2.61, 1.912, 9.31], [7.184, 9.766, 6.204], [5.627, 4.313, 5.575], [6.888, 3.154, 7.46], [0.543, 2.581, 10.884], [9.786, 10.264, 6.101], [10.114, 6.482, 6.479], [3.222, 9.884, 6.422], [6.782, 3.162, 5.832], [5.099, 1.67, 15.394], [2.446, 8.624, 12.454], [4.653, 4.762, 6.841], [9.652, 3.538, 6.116], [5.891, 6.408, 10.548], [5.189, 4.494, 12.023], [3.261, 10.345, 7.974], [5.423, 2.86, 9.868], [4.422, 3.988, 10.676], [2.324, 5.885, 9.634], [1.86, 10.072, 10.361], [10.357, 4.343, 14.354], [9.175, 4.836, 8.738], [6.327, 1.685, 5.341], [5.993, 0.391, 6.269], [7.138, 10.053, 10.379], [2.476, 10.159, 11.922], [0.166, 2.249, 5.974], [3.303, 5.57, 6.416], [8.564, 2.822, 11.784], [5.41, 5.811, 7.807], [2.508, 6.942, 6.834], [8.379, 0.692, 13.274], [6.556, 7.98, 14.101], [7.76, 8.804, 9.49], [2.224, 7.022, 8.426], [3.272, 8.268, 6.341], [9.987, 6.098, 8.071], [8.67, 9.215, 6.632], [1.891, 0.118, 5.8], [5.599, 6.987, 13.154], [4.352, 3.371, 7.678], [7.278, 3.001, 14.186], [10.084, 5.055, 5.669], [0.534, 0.724, 6.504], [9.629, 4.681, 10.295], [1.067, 7.062, 6.122], [1.544, 0.566, 12.891], [7.969, 8.195, 13.312], [8.748, 9.251, 8.253], [8.274, 3.358, 5.26], [9.363, 3.619, 7.699], [5.638, 2.512, 8.266], [3.095, 3.301, 11.283], [7.63, 2.075, 12.889], [2.879, 3.13, 14.238], [9.927, 3.597, 11.475], [4.597, 10.316, 5.701], [0.81, 0.624, 8.133], [6.348, 6.304, 9.007], [1.904, 3.054, 10.176], [1.701, 7.2, 12.509], [2.168, 0.381, 9.023], [7.698, 5.417, 9.002], [8.636, 8.08, 10.648], [1.595, 4.432, 9.335], [3.102, 5.033, 14.906], [7.672, 5.508, 19.228], [7.482, 8.258, 20.083], [2.179, 0.317, 23.307], [3.995, 7.098, 18.06], [1.911, 7.75, 18.181], [3.928, 6.716, 23.739], [3.928, 9.522, 23.68], [7.427, 9.524, 23.687], [7.43, 1.466, 23.738], [3.928, 4.273, 23.685], [9.374, 3.048, 18.139], [7.514, 3.154, 20.111], [5.438, 5.614, 17.885], [9.168, 4.32, 21.731], [5.09, 4.475, 14.791], [9.177, 7.041, 21.924], [9.178, 0.319, 23.31], [5.677, 9.568, 21.726], [5.798, 9.292, 14.581], [7.268, 0.24, 19.671], [5.773, 9.375, 19.448], [0.244, 8.459, 20.121], [2.179, 5.567, 23.312], [0.05, 4.48, 12.684], [3.713, 5.604, 19.6], [9.167, 9.568, 21.726], [5.983, 8.046, 17.955], [7.426, 4.275, 23.693], [5.677, 4.319, 21.73], [5.68, 0.318, 23.311], [3.729, 8.61, 16.658], [5.674, 4.414, 19.49], [3.997, 8.419, 19.895], [3.928, 1.464, 23.737], [0.429, 2.904, 22.212], [0.864, 6.417, 17.098], [2.249, 4.249, 19.609], [2.176, 4.315, 21.729], [9.329, 6.892, 17.113], [3.93, 8.153, 22.209], [2.179, 1.789, 21.92], [5.678, 7.04, 21.926], [2.176, 9.564, 21.724], [4.766, 10.255, 16.006], [9.323, 4.389, 19.594], [0.426, 9.523, 23.677], [0.429, 6.716, 23.737], [10.229, 2.734, 14.531], [9.561, 0.546, 18.735], [0.429, 8.152, 22.208], [2.892, 0.213, 15.484], [7.428, 2.909, 22.214], [9.08, 9.413, 19.741], [7.43, 6.717, 23.74], [3.929, 2.904, 22.211], [0.511, 3.017, 20.122], [0.68, 1.682, 18.148], [0.43, 1.464, 23.736], [9.177, 5.57, 23.315], [5.681, 1.791, 21.926], [1.014, 4.886, 15.398], [7.322, 6.406, 17.401], [5.679, 5.568, 23.316], [9.178, 1.792, 21.924], [0.427, 4.274, 23.683], [2.925, 5.822, 16.769], [7.755, 1.789, 18.529], [4.013, 3.07, 20.088], [2.178, 7.038, 21.922], [7.629, 1.421, 16.599], [7.428, 8.158, 22.212], [4.98, 0.194, 18.055], [5.589, 0.554, 10.976], [7.243, 5.042, 14.572], [9.067, 0.919, 15.305], [6.362, 2.951, 16.209], [0.141, 7.366, 12.949], [1.866, 0.107, 18.483], [2.07, 9.083, 19.712], [9.195, 9.537, 15.484], [9.532, 7.759, 14.938], [9.102, 6.675, 11.933], [3.957, 0.218, 11.782], [6.148, 1.796, 12.318], [4.863, 2.702, 13.76], [2.337, 2.913, 18.074], [7.034, 7.041, 15.362], [0.918, 7.879, 15.717], [4.064, 1.902, 18.452], [1.843, 9.42, 16.665], [1.633, 1.573, 14.542], [9.209, 5.456, 14.594], [5.85, 2.865, 18.169], [7.398, 4.642, 16.483], [0.562, 5.329, 18.917], [7.575, 5.499, 12.442], [2.598, 6.22, 13.454], [8.326, 9.62, 12.033]]}, "structure_after_r2SCAN": {"cell_angstrom": [10.5, 10.5, 29.0], "elements": "O Si O O O O O O O O O O O Si Si Si O O Si Si O O O O Si Si O Si Si O Si O Si O O O O Si O Si Si O O O Si O O O O O Si O O O O O O O Si O Si O Si O O Si Si Si Si O O O Hf O O Hf Hf O O O O O O O O O O O O Hf O O O Hf O Hf O O O O O O Hf O Hf O O Hf Hf Hf O O Hf O O O Hf Hf O O O O Hf O Hf Hf O Hf O Hf O Hf O O Hf Hf O O O Hf O O O Hf O Mg Sc Sc Mg O O Mg O Sc Mg O O Sc O O O Mg Sc Sc O O O O O O Mg", "tags": "011001110001000011001101111100011001001110000010100101100001111000110011111211222221112122211112112122211122112122221122112121221122211222111212111111111111111111111111111", "positions_angstrom": [[9.02, 7.674, 6.141], [6.195, 5.715, 12.014], [3.882, 5.236, 9.801], [6.569, 7.898, 8.751], [5.704, 0.952, 7.793], [1.72, 6.382, 10.91], [0.785, 0.524, 16.175], [2.706, 1.882, 9.243], [7.184, 9.766, 6.204], [5.627, 4.313, 5.575], [6.888, 3.154, 7.46], [0.56, 2.448, 10.623], [9.786, 10.264, 6.101], [10.114, 6.482, 6.479], [3.222, 9.884, 6.422], [6.782, 3.162, 5.832], [5.344, 1.33, 15.426], [2.556, 8.41, 12.322], [4.653, 4.762, 6.841], [9.652, 3.538, 6.116], [5.947, 6.363, 10.574], [5.231, 4.371, 11.976], [3.261, 10.345, 7.974], [5.434, 2.846, 9.857], [4.416, 3.946, 10.65], [2.351, 5.825, 9.565], [1.894, 10.031, 10.339], [10.57, 3.971, 14.268], [9.175, 4.836, 8.738], [6.327, 1.685, 5.341], [5.993, 0.391, 6.269], [7.222, 9.901, 10.44], [2.521, 9.978, 11.889], [0.166, 2.249, 5.974], [3.303, 5.57, 6.416], [8.674, 2.585, 11.695], [5.41, 5.811, 7.807], [2.508, 6.942, 6.834], [8.58, 0.415, 13.178], [6.848, 7.66, 14.09], [7.819, 8.715, 9.483], [2.224, 7.022, 8.426], [3.272, 8.268, 6.341], [9.987, 6.098, 8.071], [8.67, 9.215, 6.632], [1.891, 0.118, 5.8], [5.78, 6.732, 13.217], [4.352, 3.371, 7.678], [7.496, 2.673, 14.135], [10.084, 5.055, 5.669], [0.534, 0.724, 6.504], [9.648, 4.6, 10.287], [1.067, 7.062, 6.122], [1.552, 0.271, 12.91], [8.193, 7.849, 13.201], [8.748, 9.251, 8.253], [8.274, 3.358, 5.26], [9.363, 3.619, 7.699], [5.638, 2.512, 8.266], [3.046, 3.305, 11.208], [7.808, 1.783, 12.809], [3.135, 2.786, 14.138], [9.997, 3.412, 11.368], [4.597, 10.316, 5.701], [0.81, 0.624, 8.133], [6.348, 6.304, 9.007], [1.935, 3.025, 10.042], [1.819, 6.981, 12.446], [2.168, 0.381, 9.023], [7.698, 5.417, 9.002], [8.737, 7.913, 10.547], [1.64, 4.386, 9.174], [3.329, 4.72, 14.707], [8.014, 4.894, 19.113], [7.828, 7.611, 19.91], [2.547, -0.343, 23.15], [4.325, 6.581, 17.91], [2.264, 7.23, 18.049], [4.296, 6.056, 23.581], [4.296, 8.863, 23.522], [7.794, 8.865, 23.53], [7.797, 0.806, 23.58], [4.296, 3.614, 23.527], [9.689, 2.445, 17.991], [7.892, 2.518, 19.974], [5.785, 5.118, 17.816], [9.536, 3.66, 21.574], [5.311, 4.185, 14.664], [9.545, 6.382, 21.766], [9.545, -0.34, 23.152], [6.044, 8.908, 21.568], [6.164, 9.025, 14.52], [7.655, -0.394, 19.569], [6.118, 8.813, 19.335], [0.612, 7.831, 19.975], [2.546, 4.908, 23.154], [0.245, 4.123, 12.606], [4.019, 5.022, 19.434], [9.535, 8.909, 21.568], [6.301, 7.554, 17.806], [7.794, 3.616, 23.535], [6.045, 3.66, 21.573], [6.047, -0.341, 23.153], [4.078, 8.137, 16.503], [6.022, 3.854, 19.364], [4.348, 7.821, 19.752], [4.296, 0.804, 23.58], [0.797, 2.245, 22.054], [1.156, 5.934, 17.005], [2.595, 3.662, 19.455], [2.544, 3.656, 21.571], [9.643, 6.489, 17.142], [4.298, 7.494, 22.051], [2.547, 1.13, 21.762], [6.046, 6.381, 21.768], [2.543, 8.905, 21.567], [5.059, 9.853, 15.937], [9.665, 3.776, 19.449], [0.794, 8.864, 23.519], [0.797, 6.056, 23.58], [10.474, 2.374, 14.508], [9.905, -0.074, 18.61], [0.797, 7.493, 22.05], [3.197, -0.202, 15.387], [7.796, 2.25, 22.057], [9.442, 8.75, 19.563], [7.798, 6.058, 23.582], [4.297, 2.245, 22.054], [0.86, 2.384, 19.956], [1.005, 1.117, 18.061], [0.798, 0.805, 23.579], [9.545, 4.91, 23.157], [6.048, 1.132, 21.768], [1.264, 4.521, 15.266], [7.654, 5.953, 17.369], [6.047, 4.909, 23.158], [9.546, 1.133, 21.766], [0.795, 3.614, 23.525], [3.239, 5.362, 16.6], [8.099, 1.163, 18.42], [4.348, 2.47, 19.934], [2.546, 6.379, 21.764], [7.921, 0.895, 16.477], [7.796, 7.499, 22.054], [5.329, -0.319, 17.984], [5.628, 0.328, 10.968], [7.43, 4.715, 14.483], [9.367, 0.494, 15.179], [6.779, 2.495, 16.137], [0.27, 7.102, 12.918], [2.21, -0.448, 18.353], [2.423, 8.525, 19.575], [9.42, 9.115, 15.362], [9.778, 7.338, 14.858], [9.191, 6.499, 11.849], [3.984, 0.111, 11.802], [6.307, 1.538, 12.269], [5.097, 2.352, 13.787], [2.661, 2.359, 17.895], [7.377, 6.707, 15.318], [1.168, 7.417, 15.644], [4.41, 1.401, 18.257], [2.184, 8.921, 16.527], [1.897, 1.231, 14.556], [9.426, 5.084, 14.505], [6.225, 2.347, 18.056], [7.699, 4.247, 16.358], [0.894, 4.726, 18.758], [7.686, 5.248, 12.342], [2.761, 5.983, 13.311], [8.472, 9.363, 12.002]]}, "run_times": ["melt and quench of 2 cells with the learned potential PET-MAD, 64 runs (171 atoms): 2,186 to 6,576 s each on 4 vCPUs (AMD EPYC, Intel Xeon).", "r²SCAN relaxation, 127 runs (171 atoms): 106 to 808 s each on 16 vCPUs (AMD EPYC, Intel Xeon).", "HSE06 single point, 4 runs (171 atoms): 643 to 748 s each on 16 vCPUs (AMD EPYC)."]}